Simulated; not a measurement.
{"formula": "K3MnCl6", "space_group": "P2_1/c", "property": "magnetic ordering temperature, exchange couplings and magnons", "method": {"name": "r²SCAN+U+rVV10 (U = 1.7 eV on Mn) fit to collinear orders' energies, with a classical Monte Carlo", "program": "The DFT code and UppASD 6.0.2", "known_error": "On oxides and fluorides with a U it was mostly too low, and came within a quarter of the measured ordering temperature for 7 of 9 in our first test but only 1 of 11 in a second, where it gave 0.1 to 2 times the measured one, and it was far too high for a ferromagnetic iodide."}, "notes": ["These values belong to the calculated collinear order, which may well not be the real one, and another order would have others.", "The couplings are from the energies of collinear orders, with the relaxed crystal held. 13 runs were made, in cells of up to 40 atoms. The k-meshes have 60 to 120 points.", "The model leaves out anisotropy, which can hold a collinear order against a small gain.", "The Curie–Weiss temperature is much rougher than an ordering temperature, and can have the wrong sign where couplings compete.", "A coupling's neighbours are the number of such pairs that an atom of its first site has, on average.", "With the same couplings, quantum spins S would have mean-field and Curie–Weiss temperatures (S + 1)/S times as large as these classical ones.", "With a U the couplings and magnons may still be too strong. Classical spins order too low, which can hide that in the temperature.", "The remaining notes are on the crystal's structure and ground state.", "In our tests on five chlorides and bromides, the gap in r²SCAN with a U was up to 1.5 eV too narrow.", "r²SCAN+U+rVV10 can choose the wrong magnetic order, or give one to a crystal that really has none."], "caution": "The crystal's structure or ground state is in some doubt; see the notes after the results.", "values": {"curie_temperature_K": null, "mean_field_temperature_K": null, "curie_weiss_temperature_K": 0.9, "model_keeps_the_order": false, "magnon_bandwidth_meV": null, "mean_spins_with_what_they_induce_μB": {"Mn": 4.0}, "chief_couplings": [{"pair": "Mn–Mn", "distance_Å": 6.98, "neighbours": 2, "J_meV": 0.01}, {"pair": "Mn–Mn", "distance_Å": 7.21, "neighbours": 4, "J_meV": 0.1}, {"pair": "Mn–Mn", "distance_Å": 7.33, "neighbours": 4, "J_meV": -0.02}, {"pair": "Mn–Mn", "distance_Å": 7.79, "neighbours": 2, "J_meV": -0.06}, {"pair": "Mn–Mn", "distance_Å": 10.09, "neighbours": 2, "J_meV": 0.03}]}, "structure": {"cell": {"a": 6.978, "b": 7.792, "c": 12.128, "beta": 123.69}, "sites": [["K", "2a", 0, 0, 0], ["K", "4e", 0.2171, 0.0861, 0.7527], ["Mn", "2d", 0.5, 0, 0.5], ["Cl", "4e", 0.1779, 0.1562, 0.4565], ["Cl", "4e", 0.2696, 0.7173, 0.4321], ["Cl", "4e", 0.3959, 0.0402, 0.2844]], "relaxed_in": "r²SCAN+U+rVV10 (U = 1.7 eV on Mn)", "starting_structure": "a calculated one from the Alexandria database"}, "ground_state": {"method": "r²SCAN+U+rVV10", "program": "dft", "energy_above_hull_meV_per_atom": 31, "magnetic_order": "ferromagnetic", "kind_of_order_is_decided_in_this_method": false}, "notes_on_the_results": {"notes": ["They are fitted to E = −Σ J e·e over pairs of unit vectors, so a positive J favours parallel spins. There are 5 couplings, out to 10.1 Å, which take in those of longer bonds. The fit misses the energies by 0.00 meV per spin, where those energies span 0.48 meV per spin.", "All of one atom's couplings add up to: Mn +0.23 meV.", "Cooled in UppASD, the model ends in a spiral with a period of about 11 Å, 0.03 meV per spin below this order. That gain is 18.3% of the cooled state's energy. In that state the Mn–Mn pairs at 7.33 Å that are parallel in this order have a mean cosine of −0.92, and the Mn–Mn pairs at 10.09 Å that are parallel in this order have a mean cosine of −1.00.", "In a classical Monte Carlo (UppASD) the cooled state orders at 0.43 K, against 1.1 K in mean field. Since that state isn't the collinear order that was calculated, neither of its temperatures is given as a value.", "The remaining notes are on the crystal's structure and ground state.", "Another structure of this formula, one built by analogy with a form of K₃ScCl₆, in space group P2_1/c too but with its atoms arranged differently, lies 29 meV per atom below the crystal.", "The magnetic order is undecided, since the lowest states are too close to rank with confidence.", "The gap depends on the order: in r²SCAN+U+rVV10 and on the same k-points, another state, with opposed spins and no net moment, has a gap that is 0.08 eV wider."]}, "run_times": {"this_property": ["r²SCAN+U+rVV10 single point, 13 runs (spin-polarised): from 51 s (20 atoms, 120 k-points) to 4.4 min (40 atoms, 75 k-points) on 16 vCPUs (Intel Xeon), summing to 35 min.", "UppASD, classical Heisenberg Monte Carlo temperature scan with the model's ground state (2 spins and 14 couplings per cell, supercells of some thousands of spins): 24 s on 16 vCPUs (AMD EPYC).", "Together these used 9.5 vCPU-hours."]}}